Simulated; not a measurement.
{"formula": "InSe", "space_group": "C2/m", "property": "doping limits", "method": {"name": "r²SCAN+rVV10 supercells of the charged native defects, at one k-point, corrected for their size, and set against HSE06's band edges", "program": "VASP 6.6.1, with our DFT code for the band edges and the permittivity, and pydefect 0.10.1 for the correction", "known_error": "Where two crystals' limits differed by 0.75 eV or more, the one with the lower value had reached the higher measured carrier density in 26 of 26 p-type pairs, mostly against three oxides, and 36 of 47 n-type ones, and in wide gaps the limits can be too hopeful by 0.7 eV or more."}, "notes": ["The limits are from vacancies of In and Se; the vacancy of a whole In₂ group; interstitial In and Se; the antisites In on Se and Se on In. Net charges are in brackets, with any spin. The elements' usual charges are no guide here, so each is taken with its electrons paired at growing charges of both signs, up to one that is too great for it, and beyond 4 only as far as its ions' full charges lead. Unpaired electrons are tried where one of those states has a level for them. A listed state needn't be the defect's stable one anywhere in the gap, and at a high charge may include carriers that the host traps beside it. A defect that rebuilds its bonds in a way that wasn't calculated may cost less, which would make a limit too hopeful. No group was calculated as an interstitial. The supercell has 48 atoms, and its images lie 11.1 Å apart. There, at one mean-value k-point, away from Γ, VASP relaxed 87 defect structures with PBEsol, and then, with r²SCAN+rVV10, each defect's best at each charge that it held. A relaxation stops, often at its first step in the second functional, once it is predicted to gain under 4 meV more in the first or 8 meV in the second, and that gain is counted. One that runs out of steps may have up to 50 meV left. The size correction (after Kumagai and Oba) uses a static permittivity of 11 to 20 by axis.", "A limit is the Fermi level at which the first of these native defects costs nothing, and says nothing of whether a dopant dissolves or is shallow.", "The remaining notes are on the crystal's structure and ground state.", "The gap in r²SCAN+rVV10 is typically 20 to 30% too narrow, by our tests."], "caution": "The crystal's structure or ground state is in some doubt; see the notes after the results.", "values": {"host_band_gap_eV": 1.58, "p_type_limit_above_valence_band_eV": -0.28, "n_type_limit_below_conduction_band_eV": -0.23, "growth_for_these_limits": "the best for each doping"}, "structure": {"cell": {"a": 11.752, "b": 4.106, "c": 4.711, "beta": 110.35}, "sites": [["In", "4i", 0.1131, 0, 0.4644], ["Se", "4i", 0.3424, 0, 0.8506]], "relaxed_in": "r²SCAN+rVV10", "starting_structure": "a calculated one from the Materials Project"}, "ground_state": {"method": "r²SCAN+rVV10", "program": "our DFT code", "energy_above_hull_meV_per_atom": 14, "magnetic_order": "none"}, "notes_on_the_results": {"notes": ["Aligned by the mean electrostatic potential, HSE06's valence-band top lies 0.17 eV below r²SCAN+rVV10's, and its conduction-band bottom 0.15 eV above r²SCAN+rVV10's, whose gap is 1.26 eV with the supercell's settings. The chemical potentials are bounded by the crystal's competing phases, calculated in our DFT code with r²SCAN+rVV10 at 0 K. Any lower form of its own formula is ignored.", "p-type limit: −0.28 eV, counted from the valence-band top into the gap, and so inside the band. Only with the Fermi level there would interstitial In (3+) and the Se vacancy (2+) cost nothing. By HSE06's edges that is too near the edge to tell whether p-type doping is hindered. This is in the growth that favours p-type doping most, with chemical potentials, counted from the elements at 0 K, of −0.50 eV for In and −0.78 eV for Se, in equilibrium with solid In₂Se₃ from the Materials Project.", "In that growth, with the Fermi level at the valence-band top, the formation energies, in the order in which the donors would pin it, are 0.83 eV for interstitial In (3+), 0.56 eV for the Se vacancy (2+), 0.98 eV for In on Se (3+), 1.05 eV for interstitial In (2+, spin 1/2), 2.87 eV for In on Se (5+), 1.22 eV for In on Se (2+, spin 1/2), 3.19 eV for interstitial Se (4+), 2.40 eV for Se on In (3+), 1.66 eV for interstitial Se (2+), 2.73 eV for interstitial Se (3+, spin 1/2), 2.54 eV for Se on In (2+, spin 1/2), 1.57 eV for interstitial In (+), 3.26 eV for the In vacancy (2+, spin 1/2), 1.72 eV for In on Se (+), 1.79 eV for interstitial Se (+, spin 1/2), 2.56 eV for Se on In (+) and 2.64 eV for the In vacancy (+). Where a defect costs more at a greater charge, by these energies it never takes that charge with the Fermi level in the gap. For the In vacancy (3+) there is only a rough estimate from PBEsol, by which it would pin the Fermi level later. Interstitial In (3+) has 3 Se at 2.56 to 2.64 Å and 2 In at 2.93 to 3.03 Å, and one In atom has moved 1.3 Å away from it.", "n-type limit: −0.23 eV, counted from the conduction-band bottom into the gap, and so inside the band. Only with the Fermi level there would the In vacancy (3−) cost nothing. By HSE06's edges that is too near the edge to tell whether n-type doping is hindered. This is in the growth that favours n-type doping most, with chemical potentials, counted from the elements at 0 K, of −0.02 eV for In and −1.26 eV for Se, in equilibrium with solid In₄Se₃ from the Materials Project.", "In that growth, with the Fermi level at the conduction-band bottom, the formation energies, in the order in which the acceptors would pin it, are 0.69 eV for the In vacancy (3−), 0.93 eV for In on Se (3−), 1.56 eV for the In₂ vacancy (4−), 1.48 eV for Se on In (3−), 1.04 eV for In on Se (2−, spin 1/2), 1.08 eV for the Se vacancy (2−), 1.27 eV for the In vacancy (2−, spin 1/2), 2.53 eV for the In₂ vacancy (3−, spin 1/2), 1.11 eV for the Se vacancy (−, spin 1/2), 2.25 eV for Se on In (2−, spin 1/2), 1.24 eV for In on Se (−), 2.22 eV for the In vacancy (−), 2.36 eV for interstitial In (−) and 2.67 eV for Se on In (−). For the In₂ vacancy (2−) there is only a rough estimate from PBEsol, by which it would pin the Fermi level later. Around the In vacancy (3−), its 3 nearest Se (at first 2.68 Å away) move about 0.1 Å outwards, and its nearest In (at first 2.79 Å away) moves about 0.5 Å inwards.", "The Se vacancy (4+), the Se vacancy (3+), the In₂ vacancy (2+) and In on Se (4+) are left out, since each doesn't hold that charge here, and takes electrons from the valence band or from distant atoms. The Se vacancy (4−), the Se vacancy (3−), the In₂ vacancy (6−), the In₂ vacancy (5−), interstitial In (3−), interstitial In (2−), interstitial Se (2−), interstitial Se (−), Se on In (5−) and Se on In (4−) are left out, since each doesn't hold that charge here, and gives electrons to the conduction band or to distant atoms. Whether a defect holds a charge was tested only in PBEsol or r²SCAN, so a state that is left out might be held with the Fermi level between r²SCAN's band edge and HSE06's. Both limits lie beyond r²SCAN's own band edges, so such a state could pin the Fermi level sooner. A hole or an electron in a wide orbital that is made of a band's own states is taken to move with that band's edge from r²SCAN to HSE06. The formation energies above include that change, which is 0.17 eV for the In vacancy (2+, spin 1/2), 0.30 eV for the Se vacancy (2−), 0.15 eV for the Se vacancy (−, spin 1/2), 0.17 eV for the In₂ vacancy (3−, spin 1/2) and 0.30 eV for interstitial In (−).", "The remaining notes are on the crystal's structure and ground state.", "The crystal lies 14 meV per atom above another structure of this formula, one from the Materials Project in space group R3m."]}, "run_times": {"this_property": ["Our DFT code, r²SCAN single point, 2 runs (4 atoms): 6 s (100 k-points) and 10 s (360 k-points) on 4 vCPUs (AMD EPYC).", "Our DFT code, r²SCAN single point with band energies, 5 runs (4 atoms): from 6 s (100 k-points, bands at 11 k-points) to 10 s (100 k-points, bands at 156 k-points) on 4 vCPUs (AMD EPYC), summing to 38 s.", "Our DFT code, HSE06 single point with band energies (4 atoms, 147 k-points, bands at 8 k-points): 80 s on 16 vCPUs (AMD EPYC).", "Our DFT code, r²SCAN DFPT Γ-point phonons, permittivity and Born charges with their ground state (4 atoms, 147 k-points, 784-point k-mesh for the density and further k-points of its own for the field's response): 34 s on 16 vCPUs (AMD EPYC).", "pydefect, finite-size charge corrections, 120 runs: 2 to 4 s each on 4 vCPUs, summing to 4.3 min.", "Its runs, timed or not, include those on the perfect crystal, and any on an element, but not those behind its hull of competing phases."]}}